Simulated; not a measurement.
{"formula": "K2BrClF8", "space_group": "Immm", "property": "refractive index and optical absorption", "method": {"name": "r²SCAN by independent particles, moved to HSE06's gap, without excitons, local fields, phonons or spin–orbit coupling", "program": "dft", "known_error": "In our tests on 54 crystals with direct gaps over 1.2 eV, it missed the refractive index measured below the gap by 3% on average, while Abbe numbers were about a quarter too high, and absorption near the edge was often only half the measured."}, "notes": ["Local fields, which are strong in a molecule or a molecular ion, would lower the index most along its bonds, and can halve the birefringence.", "The onsets rest on HSE06's gap, which is too narrow in such halides, and leave out excitons, which lower a real edge and so take back part of that error. In our tests on five, that gap lay from 1.5 eV under the measured edge of absorption to 0.3 above it.", "Coordinates of k are in the reciprocal axes of the conventional cell.", "The remaining notes are on the crystal's structure and ground state.", "The gap of a halide in r²SCAN is typically 25 to 35% too narrow, by our tests."], "values": {"refractive_index_at_long_wavelengths": 1.65, "electronic_permittivity": 2.74, "refractive_index_at_589_nm": 1.68, "refractive_index_at_589_nm_by_polarisation": {"along a": 1.38, "along b": 1.81, "along c": 1.82}, "birefringence_at_long_wavelengths": 0.405, "birefringence_at_589_nm": 0.438, "abbe_number": 33, "onset_of_direct_absorption_at_1_per_μm_eV": 5.34, "onset_above_band_gap_eV": 0.4, "onset_of_direct_absorption_at_10_per_μm_eV": 6.45, "direct_absorption_at_589_nm_per_μm": 0, "efficiency_of_an_ideal_solar_cell_0.5_μm_thick_by_direct_absorption_percent": 0.0}, "structure": {"cell": {"a": 5.184, "b": 6.443, "c": 11.385}, "sites": [["K", "4i", 0, 0, 0.2869], ["Br", "2b", 0, 0.5, 0.5], ["Cl", "2d", 0.5, 0, 0.5], ["F", "4h", 0, 0.2052, 0.5], ["F", "4j", 0.5, 0, 0.1686], ["F", "8l", 0, 0.3025, 0.1142]], "relaxed_in": "r²SCAN", "starting_structure": "a calculated one, made by putting other elements into a structure from the Materials Project or the Crystallography Open Database and relaxing it with the learned potential PET-OMat"}, "ground_state": {"method": "r²SCAN", "program": "dft", "energy_above_hull_meV_per_atom": 26, "magnetic_order": "none"}, "notes_on_the_results": {"notes": ["Every transition is moved up by 1.37 eV, which makes the least direct gap 4.98 eV, as in HSE06. The band gap in HSE06 is 4.94 eV, and without phonons nothing is absorbed between the two.", "The transition across r²SCAN's least direct gap, at the zone-boundary point k = (0, 0, 1), is forbidden or nearly so: its Kane energy 2|p|²/m is under 0.01 eV. The first transition at that point whose mean Kane energy is 1 eV or more lies 1.56 eV higher.", "Direct absorption that is under 1 per μm, but can still matter in a thick piece, begins at the least direct gap of 4.98 eV.", "Some polarisation reaches 1 per μm at 5.18 eV, and each has done so by 5.38 eV. But they don't all reach it at once until 6.14 eV. By axis, it is first reached at 5.18 eV along a, 5.28 eV along b and 5.37 eV along c.", "Up to 12 eV, the mean ε₂, smoothed by 0.1 eV, has peaks of 11 at 6.7 eV, 1.2 at 7.8 eV and 8.9 at 9.0 eV."]}, "run_times": {"this_property": ["HSE06 single point with band energies (12 atoms, 32 k-points, bands at 4 k-points): 6 s on 16 vCPUs (AMD EPYC).", "r²SCAN single point with independent-particle optics (12 atoms, 96 k-points, 48-point k-mesh for the optics, 84 bands, k·p interpolation between the k-points): 47 s on 4 vCPUs (Intel Xeon).", "r²SCAN single point with independent-particle optics (12 atoms, 96 k-points, 1 k-point for the optics, 23 empty bands): 17 s on 4 vCPUs (Intel Xeon).", "Together these used 5.9 vCPU-minutes."]}}